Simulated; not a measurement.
{"material": "ZnO with Mg on 16.7% of the cation sites, stress-free", "series": ["ZnO with n Mg on cation sites, in a cell of 48 formula units, stress-free: the number n changes", "Wurtzites with 8 Mg on cation sites, in a cell of 48 formula units, stress-free: the host changes", "ZnO with 8 X on cation sites, in a cell of 48 formula units, stress-free: the element X changes"], "method": "Plane-wave PAW DFT in our DFT code, with static nuclei, in a neutral periodic cell of 48 formula units, Zn40Mg8O48. Structures were searched with the learned potential PET-MAD, which also proposed the steps, and relaxed on r²SCAN+rVV10's forces at the k-point (¼, ¼, ¼). Values in r²SCAN, PBEsol and LDA are each relaxed again in that functional, on its own lattice, and HSE06's are single points on the r²SCAN+rVV10 structures. Energies, gaps and charges are taken on four k-points that include Γ, after a search for lower electronic states, which also tries spin in the main method, and in the others if the gap is narrow. A gap is between the last filled and the first empty level there, a defect's included. The smooth cutoff is centred at 570 eV, or 510 eV in HSE06. The cell's size and c/a are free, and it keeps its hexagonal or cubic shape. The cations are in one fixed quasi-random arrangement. Coordinations are Hoppe's effective ones, with their weighted bond lengths. The layered structure is the wurtzite's own cell, relaxed with each column's mean buckling held at zero, so it needn't be a minimum. Rock salt and zinc blende have a quasi-random arrangement of their own. Two cells' levels are lined up by the mean electrostatic potential at their O atoms. There is no vibrational, surface or interface energy.", "known_errors": ["The checks against measurements give mean differences, for r²SCAN+rVV10 unless another method is named. Our marks were set beforehand. A value's is in brackets, and changes between compositions or stresses have to be within 50% of their size, with 80% going the right way.", "The lattice constant a, against AlScN and GaScN films: 0.8% off on 13 values (mark 1%); the changes are 31% off; 9 of 9 go the right way. This met our marks.", "The ratio c/a, against AlScN, AlBN, GaScN and ZnMgO films: 0.9% off on 20 values (mark 1.5%); the changes are 33% off; 12 of 12 go the right way. This met our marks.", "The HSE06 gap, against AlScN, AlBN, AlYN and ZnMgO films: 12% off on 13 values (mark 10%); the changes are 39% off; 7 of 8 go the right way. This missed our marks.", "The dopant's share past which rock salt is lower than wurtzite, against where it first appears in films: 33% off on 4 values (mark 25%). This missed our marks. It's 49% against 35 to 40% in AlScN, 37% against 58% in ZnMgO, and 19% against 30% in AlCrN.", "Other dopants weren't checked, nor the effects of vacancies or strain.", "VASP's r²SCAN+rVV10 differs by 1% on 7 energies (of 339 meV per formula unit on average).", "In undoped crystals, on 33 energies (of 350 meV per formula unit on average), the differences from the RPA are 3% for r²SCAN+rVV10, 5% for r²SCAN, 9% for PBEsol, 6% for LDA and 4% for HSE06.", "A doped cell's stress-free phases are searched twice, the second time harder. So a lower form may remain.", "Another quasi-random arrangement of the dopants changed 36 energies between phases by 5% on average, and 27 meV per formula unit at most."], "energy_over_the_wurtzite_phase_meV_per_formula_unit": {"layered hexagonal (held flat)": {"r²SCAN+rVV10": 76.1, "r²SCAN": 87.5, "PBEsol": 89.6, "LDA": 88.4, "HSE06": 100.7, "methods_agree_on_the_sign": "yes"}, "rock salt": {"r²SCAN+rVV10": 84.4, "r²SCAN": 136.3, "PBEsol": 149.3, "LDA": 134.5, "HSE06": 191.1, "methods_agree_on_the_sign": "yes"}, "zinc blende": {"r²SCAN+rVV10": 22.3, "r²SCAN": 22.9, "PBEsol": 18.9, "LDA": 18.0, "HSE06": 27.9, "methods_agree_on_the_sign": "yes"}}, "lowest_of_these": {"r²SCAN+rVV10": "wurtzite", "r²SCAN": "wurtzite", "PBEsol": "wurtzite", "LDA": "wurtzite", "HSE06": "wurtzite"}, "changes": {"from": "ZnO, stress-free", "the layered hexagonal (held flat) phase's energy over the wurtzite phase's, in meV per formula unit": {"r²SCAN+rVV10": -31.5, "r²SCAN": -31.3, "PBEsol": -32.1, "LDA": -36.0, "HSE06": -30.5, "methods_agree_on_the_sign": "yes"}, "the rock salt phase's energy over the wurtzite phase's, in meV per formula unit": {"r²SCAN+rVV10": -67.3, "r²SCAN": -69.6, "PBEsol": -74.9, "LDA": -82.2, "HSE06": -72.3, "methods_agree_on_the_sign": "yes"}, "the zinc blende phase's energy over the wurtzite phase's, in meV per formula unit": {"r²SCAN+rVV10": 4.9, "r²SCAN": 4.9, "PBEsol": 4.9, "LDA": 4.8, "HSE06": 5.0, "methods_agree_on_the_sign": "yes"}, "the wurtzite phase's gap, in eV": {"r²SCAN+rVV10": 0.41, "r²SCAN": 0.41, "PBEsol": 0.39, "LDA": 0.39, "HSE06": 0.39, "methods_agree_on_the_sign": "yes"}, "the wurtzite phase's last filled and first empty levels, in eV": {"HSE06": [-0.3, 0.09]}}, "phases": {"wurtzite": {"search": "PET-MAD relaxed 51 starts, of which 51 kept this phase, and r²SCAN+rVV10 refined 2.", "r²SCAN+rVV10": {"a_A": 3.232, "c_A": 5.179, "c_over_a": 1.603, "mean_u": 0.3812, "least_and_most_buckling_of_a_column_A": [0.61, 0.62], "volume_per_cation_site_A3": 23.42, "by_element": {"Zn": {"coordination": 4.0, "bond_A": 1.969, "bader_charge_e": 1.28}, "Mg": {"coordination": 4.0, "bond_A": 1.959, "bader_charge_e": 1.74}, "O": {"coordination": 4.0, "bond_A": 1.967, "bader_charge_e": -1.36}}}, "r²SCAN": {"a_A": 3.241, "c_A": 5.194}, "PBEsol": {"a_A": 3.236, "c_A": 5.198}, "LDA": {"a_A": 3.195, "c_A": 5.138}, "gap_eV": {"r²SCAN+rVV10": 1.62, "r²SCAN": 1.67, "PBEsol": 1.11, "LDA": 1.2, "HSE06": 2.96}}, "layered hexagonal (held flat)": {"r²SCAN+rVV10": {"a_A": 3.426, "c_A": 4.389, "c_over_a": 1.281, "mean_u": 0.5, "least_and_most_buckling_of_a_column_A": [0.0, 0.0], "volume_per_cation_site_A3": 22.31, "by_element": {"Zn": {"coordination": 4.5, "bond_A": 2.03, "bader_charge_e": 1.31}, "Mg": {"coordination": 4.7, "bond_A": 2.027, "bader_charge_e": 1.74}, "O": {"coordination": 4.6, "bond_A": 2.029, "bader_charge_e": -1.38}}}, "r²SCAN": {"a_A": 3.433, "c_A": 4.41}, "PBEsol": {"a_A": 3.427, "c_A": 4.424}, "LDA": {"a_A": 3.389, "c_A": 4.358}, "gap_eV": {"r²SCAN+rVV10": 1.65, "r²SCAN": 1.7, "PBEsol": 1.13, "LDA": 1.25, "HSE06": 2.93}, "last_filled_and_first_empty_levels'_shifts_from_the_wurtzite_phase_eV": {"HSE06": [0.1, 0.08]}}, "rock salt": {"search": "PET-MAD relaxed 51 starts, of which 51 kept this phase, and r²SCAN+rVV10 refined 2.", "r²SCAN+rVV10": {"a_A": 4.245, "volume_per_cation_site_A3": 19.12, "by_element": {"Zn": {"coordination": 6.0, "bond_A": 2.126, "bader_charge_e": 1.33}, "Mg": {"coordination": 6.0, "bond_A": 2.104, "bader_charge_e": 1.75}, "O": {"coordination": 6.0, "bond_A": 2.122, "bader_charge_e": -1.4}}}, "r²SCAN": {"a_A": 4.257}, "PBEsol": {"a_A": 4.256}, "LDA": {"a_A": 4.204}, "gap_eV": {"r²SCAN+rVV10": 1.97, "r²SCAN": 1.96, "PBEsol": 1.26, "LDA": 1.5, "HSE06": 3.16}, "last_filled_and_first_empty_levels'_shifts_from_the_wurtzite_phase_eV": {"HSE06": [0.2, 0.41]}}, "zinc blende": {"search": "PET-MAD relaxed 51 starts, of which 51 kept this phase, and r²SCAN+rVV10 refined 2.", "r²SCAN+rVV10": {"a_A": 4.54, "volume_per_cation_site_A3": 23.4, "by_element": {"Zn": {"coordination": 4.0, "bond_A": 1.968, "bader_charge_e": 1.27}, "Mg": {"coordination": 4.0, "bond_A": 1.957, "bader_charge_e": 1.73}, "O": {"coordination": 4.0, "bond_A": 1.966, "bader_charge_e": -1.35}}}, "r²SCAN": {"a_A": 4.553}, "PBEsol": {"a_A": 4.55}, "LDA": {"a_A": 4.494}, "gap_eV": {"r²SCAN+rVV10": 1.5, "r²SCAN": 1.55, "PBEsol": 0.99, "LDA": 1.09, "HSE06": 2.82}, "last_filled_and_first_empty_levels'_shifts_from_the_wurtzite_phase_eV": {"HSE06": [0.03, -0.11]}}}, "r²SCAN+rVV10_structure_of_the_wurtzite_phase": {"cell_A": [[9.695, 0.0, 0.0], [0.0, 11.195, 0.0], [0.0, 0.0, 10.358]], "fractional_positions": {"Zn": "0.0001 0.9997 0.9990; 0.1667 0.2499 0.9994; 0.9996 0.1665 0.2495; 0.1664 0.4168 0.2498; 0.9996 0.9995 0.4994; 0.1664 0.2503 0.4993; 0.0003 0.1674 0.7495; 0.1688 0.4172 0.7495; 0.0012 0.5003 0.0002; 0.1663 0.7502 0.0003; 0.0001 0.6673 0.2493; 0.1651 0.9167 0.2500; 0.9991 0.4989 0.4998; 0.1660 0.7504 0.5000; 0.0000 0.6671 0.7490; 0.1666 0.9170 0.7496; 0.3332 0.9998 0.0011; 0.5005 0.2508 0.0002; 0.3333 0.1677 0.2502; 0.5014 0.4164 0.2513; 0.5001 0.2497 0.4996; 0.3339 0.1652 0.7500; 0.3341 0.4995 0.0029; 0.4984 0.7508 0.0010; 0.5014 0.9164 0.2504; 0.5006 0.7497 0.5007; 0.4990 0.9160 0.7503; 0.8328 0.2494 0.9996; 0.6674 0.1651 0.2502; 0.6668 0.9991 0.5009; 0.8332 0.2504 0.5004; 0.6663 0.1671 0.7497; 0.8338 0.4177 0.7512; 0.6653 0.4997 0.0014; 0.8346 0.7505 0.9998; 0.8333 0.9167 0.2497; 0.6683 0.5002 0.5011; 0.8325 0.7493 0.4998; 0.6670 0.6670 0.7509; 0.8343 0.9164 0.7501", "Mg": "0.3333 0.0000 0.4986; 0.4995 0.4162 0.7493; 0.3326 0.6686 0.2502; 0.3325 0.5002 0.4997; 0.3324 0.6662 0.7505; 0.6665 0.0000 0.9986; 0.8332 0.4158 0.2485; 0.6664 0.6673 0.2484", "O": "0.9996 0.0002 0.1898; 0.1664 0.2501 0.1901; 0.9997 0.1665 0.4403; 0.1668 0.4169 0.4407; 0.0001 0.0005 0.6902; 0.1674 0.2500 0.6905; 0.0000 0.1667 0.9401; 0.1676 0.4168 0.9406; 0.9994 0.4999 0.1908; 0.1667 0.7503 0.1906; 0.9997 0.6662 0.4405; 0.1669 0.9171 0.4406; 0.0007 0.4998 0.6906; 0.1672 0.7500 0.6909; 0.0002 0.6666 0.9398; 0.1670 0.9168 0.9403; 0.3334 0.0001 0.1921; 0.5007 0.2500 0.1909; 0.3332 0.1663 0.4407; 0.4998 0.4172 0.4427; 0.3333 0.9995 0.6883; 0.4998 0.2502 0.6907; 0.3337 0.1665 0.9408; 0.4996 0.4168 0.9391; 0.3340 0.5012 0.1935; 0.4995 0.7496 0.1915; 0.3330 0.6664 0.4402; 0.4997 0.9167 0.4412; 0.3349 0.5009 0.6893; 0.4991 0.7490 0.6916; 0.3328 0.6660 0.9406; 0.4999 0.9171 0.9409; 0.6669 0.9995 0.1883; 0.8331 0.2499 0.1904; 0.6669 0.1659 0.4408; 0.8331 0.4163 0.4384; 0.6666 0.9997 0.6919; 0.8333 0.2508 0.6909; 0.6663 0.1661 0.9405; 0.8333 0.4170 0.9421; 0.6675 0.5005 0.1918; 0.8329 0.7499 0.1906; 0.6664 0.6664 0.4385; 0.8330 0.9162 0.4403; 0.6663 0.4999 0.6918; 0.8331 0.7500 0.6903; 0.6663 0.6671 0.9422; 0.8328 0.9170 0.9405"}}, "run_times": ["one phase's search with PET-MAD, and its r²SCAN+rVV10 relaxations in our DFT code, 3 runs (96 atoms): 92 to 104 s each on 4 vCPUs (AMD EPYC).", "one phase's search with PET-MAD, and its r²SCAN+rVV10 relaxations in our DFT code, 3 runs (96 atoms): 80 to 151 s each on 8 vCPUs (AMD EPYC).", "one route's r²SCAN+rVV10 relaxations and elastic bands in our DFT code, with starts and steps from PET-MAD (96 atoms): 715 s on 4 vCPUs (AMD EPYC).", "r²SCAN+rVV10 single points in our DFT code, with a search for lower electronic states and Bader charges (96 atoms): 278 s on 16 vCPUs (AMD EPYC).", "the phases, bands and saddle relaxed again in r²SCAN, in our DFT code, with steps from PET-MAD (96 atoms): 261 s on 8 vCPUs (AMD EPYC).", "r²SCAN single points in our DFT code, with a search for lower electronic states (96 atoms): 83 s on 16 vCPUs (AMD EPYC).", "the phases, bands and saddle relaxed again in PBEsol, in our DFT code, with steps from PET-MAD (96 atoms): 251 s on 8 vCPUs (AMD EPYC).", "PBEsol single points in our DFT code, with a search for lower electronic states (96 atoms): 69 s on 16 vCPUs (AMD EPYC).", "the phases, bands and saddle relaxed again in LDA, in our DFT code, with steps from PET-MAD (96 atoms): 391 s on 8 vCPUs (AMD EPYC).", "LDA single points in our DFT code, with a search for lower electronic states (96 atoms): 62 s on 16 vCPUs (AMD EPYC).", "HSE06 single points in our DFT code, with a search for lower electronic states (96 atoms): 54 s on one H200."]}